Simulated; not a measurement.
{"formula": "Mg3BeAl8O16", "space_group": "P6_3mc", "property": "Bader charges", "method": {"name": "r²SCAN, with Bader's analysis of the density", "program": "our DFT code", "known_error": "In our tests on over 100 crystals, our DFT code's and VASP's mean charges of an element differed by 0.01 e in the median, and by about 0.3 e at most, in perchlorates, where our DFT code's match a calculation with all the electrons."}, "notes": ["A Bader charge is not an oxidation state: in a salt it's usually smaller, and in an alloy it also counts how the atoms share the space.", "Our own script averages the atoms' charges, and gives any maximum of the density on a bond between two like atoms of a non-metal or metalloid to those atoms.", "The remaining notes are on the crystal's structure and ground state.", "The gap in r²SCAN is typically 20 to 30% too narrow, by our tests."], "caution": "The crystal's structure or ground state is in some doubt; see the notes after the results.", "structure": {"cell": {"a": 5.68, "c": 18.323}, "sites": [["Mg", "2a", 0, 0, 0], ["Mg", "2a", 0, 0, 0.2008], ["Mg", "2b", "1/3", "2/3", 0.2665], ["Be", "2b", "1/3", "2/3", 0.0038], ["Al", "2b", "1/3", "2/3", 0.4506], ["Al", "2b", "1/3", "2/3", 0.733], ["Al", "6c", 0.1669, 0.8331, 0.8609], ["Al", "6c", 0.4984, 0.5016, 0.1066], ["O", "2a", 0, 0, 0.3088], ["O", "2b", "1/3", "2/3", 0.1615], ["O", "2b", "1/3", "2/3", 0.5483], ["O", "2b", "1/3", "2/3", 0.9165], ["O", "6c", 0.1618, 0.8382, 0.4175], ["O", "6c", 0.1853, 0.8147, 0.0476], ["O", "6c", 0.1857, 0.8143, 0.6657], ["O", "6c", 0.4807, 0.5193, 0.8003]], "relaxed_in": "r²SCAN", "starting_structure": "a measured one from the Crystallography Open Database"}, "values": {"mean_charges_e": {"Mg": 1.75, "Be": 1.75, "Al": 2.58, "O": -1.73}, "mean_basin_volumes_Å3": {"Mg": 4.9, "Be": 1.4, "Al": 3.2, "O": 13.4}}, "ground_state": {"method": "r²SCAN", "program": "our DFT code", "energy_above_hull_meV_per_atom": 0, "magnetic_order": "none"}, "notes_on_the_results": {"notes": ["The remaining notes are on the crystal's structure and ground state.", "Learned potentials relaxed some other structures of this formula and put them higher, and DFT didn't calculate them, so one may still be lower."]}, "run_times": {"this_property": ["Our DFT code, r²SCAN single point with Bader charges (56 atoms, 98 k-points): 27 s on 16 vCPUs (AMD EPYC)."]}}